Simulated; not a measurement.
{"series": "Capture at the (0/-1) level of defects on a site of As in zinc-blende AlAs", "what_changes": "the atom that is put in", "about": "These values are gathered from the members' own records, and the series may have further members that aren't given here. A pair of members is compared in the methods that have both. The methods disagree on it if two put it in opposite orders, each by more than any stated margin, and it's otherwise too close to tell if one is within that margin. Signs are counted likewise. A percentage is null where the mean size is within the margin. Agreement between methods doesn't show that they're right.", "quantities": [{"quantity": "the level above the valence band, in eV", "methods_and_checks": ["DFT, in supercells of 120 to 224 sites, with the screened hybrid HSE06, r²SCAN with 1/ε∞ of exact exchange (DD-r²SCAN), the middle-range hybrid HISS and plain r²SCAN. Each has its own band edges and its own curves, along the line between the two charges' minima. A small v is a vacancy. HSE06's levels passed their lab check, missing 55 measured ones, mostly in Si, Ge and GaN, by 0.13 eV on average (10% of the gap), while HISS's and r²SCAN's failed it. HSE06's differences within a host missed by 0.14 eV, nearly their own mean size, its only three in oxides were about 0.4 eV too shallow, and no gate oxide or silicon nitride was checked."], "members": [{"member": "v_As", "note": "0 is never the stable charge.", "HSE06": 1.2, "DD-r²SCAN": 1.42, "HISS": 1.5, "r²SCAN": 1.1}, {"member": "O_As", "note": "Its own record has further notes.", "HSE06": 1.43, "DD-r²SCAN": 1.61, "HISS": 1.75, "r²SCAN": 1.26}, {"member": "Al_As", "HSE06": 1.15, "DD-r²SCAN": 1.28, "HISS": 1.37, "r²SCAN": 0.97}], "agreement": {"margin": 0.03, "all methods": {"on_each_member's_sign": {"agree": 3, "disagree": 0}, "on_each_pair's_order": {"agree": 3, "disagree": 0}}, "DD-r²SCAN against HSE06": {"on_each_member's_sign": {"agree": 3, "disagree": 0}, "on_each_pair's_order": {"agree": 3, "disagree": 0}, "mean_difference": 0.177, "mean_absolute_difference_as_percent_of_the_mean_size": 14.0, "mean_absolute_difference_in_changes_between_members_as_percent_of_their_mean_size": 32.1}, "HISS against HSE06": {"on_each_member's_sign": {"agree": 3, "disagree": 0}, "on_each_pair's_order": {"agree": 3, "disagree": 0}, "mean_difference": 0.28, "mean_absolute_difference_as_percent_of_the_mean_size": 22.2, "mean_absolute_difference_in_changes_between_members_as_percent_of_their_mean_size": 35.7}, "r²SCAN against HSE06": {"on_each_member's_sign": {"agree": 3, "disagree": 0}, "on_each_pair's_order": {"agree": 3, "disagree": 0}, "mean_difference": -0.15, "mean_absolute_difference_as_percent_of_the_mean_size": 11.9, "mean_absolute_difference_in_changes_between_members_as_percent_of_their_mean_size": 28.6}}}, {"quantity": "the mean of the two charges' relaxation energies, in eV", "methods_and_checks": ["DFT, in supercells of 120 to 224 sites, with the screened hybrid HSE06, r²SCAN with 1/ε∞ of exact exchange (DD-r²SCAN), the middle-range hybrid HISS and plain r²SCAN. Each has its own band edges and its own curves, along the line between the two charges' minima. A small v is a vacancy. These missed their lab check: 20 in HSE06, mostly in GaN, were too large by 0.17 eV on average (53% of their mean), as an offset and not a factor, though changes within a host were good to 28%."], "members": [{"member": "v_As", "note": "0 is never the stable charge.", "HSE06": 0.51, "DD-r²SCAN": 0.57, "HISS": 0.61, "r²SCAN": 0.51}, {"member": "O_As", "note": "Its own record has further notes.", "HSE06": 0.78, "DD-r²SCAN": 0.82, "HISS": 0.88}, {"member": "Al_As", "r²SCAN": 0.25}]}, {"quantity": "the classical barrier to capturing an electron, in eV, where the level is in the gap and the curves give one under 2.5", "methods_and_checks": ["DFT, in supercells of 120 to 224 sites, with the screened hybrid HSE06, r²SCAN with 1/ε∞ of exact exchange (DD-r²SCAN), the middle-range hybrid HISS and plain r²SCAN. Each has its own band edges and its own curves, along the line between the two charges' minima. A small v is a vacancy. These missed their lab check: half of 16 in HSE06 were 0.12 to 2.3 eV where the measured activation energy is under 0.09, so a high one doesn't show that the real capture is slow."], "members": [{"member": "v_As", "note": "0 is never the stable charge. r²SCAN's rests on an extended curve.", "HSE06": 0.05, "DD-r²SCAN": 0.05, "HISS": 0.03, "r²SCAN": 0.01}, {"member": "O_As", "note": "Its own record has further notes.", "HSE06": 0.0, "DD-r²SCAN": 0.01, "HISS": 0.01, "r²SCAN": 0.02}, {"member": "Al_As", "note": "HSE06's, DD-r²SCAN's, HISS's and r²SCAN's rest on an extended curve."}]}, {"quantity": "the classical barrier to capturing a hole, in eV, where the level is in the gap and the curves give one under 2.5", "methods_and_checks": ["DFT, in supercells of 120 to 224 sites, with the screened hybrid HSE06, r²SCAN with 1/ε∞ of exact exchange (DD-r²SCAN), the middle-range hybrid HISS and plain r²SCAN. Each has its own band edges and its own curves, along the line between the two charges' minima. A small v is a vacancy. These missed their lab check: half of 16 in HSE06 were 0.12 to 2.3 eV where the measured activation energy is under 0.09, so a high one doesn't show that the real capture is slow."], "members": [{"member": "v_As", "note": "0 is never the stable charge. HSE06's, HISS's and r²SCAN's rest on an extended curve."}, {"member": "O_As", "note": "Its own record has further notes. HSE06's, DD-r²SCAN's, HISS's and r²SCAN's rest on an extended curve."}, {"member": "Al_As", "note": "HSE06's, DD-r²SCAN's, HISS's and r²SCAN's rest on an extended curve."}]}]}